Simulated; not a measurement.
{"formula": "Mg2HfPt3", "space_group": "P-3m1", "property": "optical response and colour of a metal", "method": {"name": "r²SCAN", "program": "dft", "known_error": "In our tests on 21 metals, its reflectance near 633 nm missed the measured one by 4 percentage points in the median, but by 19 to 28 in copper, TiN and AuAl₂, and in an earlier test by 38 in VN."}, "notes": ["The spectrum is that of independent particles, without local fields or spin–orbit coupling. The free electrons' damping isn't calculated, but taken as 0.1 eV. The transitions between bands are smeared by 0.1 eV, and their lifetimes, which would smooth peaks and dips, are left out.", "A reflectance is a flat surface's at normal incidence, and the colour is that of its mirror reflection in daylight. They and ε are means over polarisations. The film is free-standing and has that mean ε, and the sunlight is AM1.5G. The sphere is far smaller than the wavelength, and a value for a range is a mean over photon energy.", "The lowest plasmon is taken as the first energy at which ε₁ rises through zero with an ε₂ under 2, or under 5 if that zero is sharp. The strongest peak of energy loss can lie far higher. Over 8 eV ε₁ often grazes zero, so the plasmon can be many eV wide, and another zero could have counted. Its energy hasn't been tested against measurement."], "structure": {"cell": {"a": 4.561, "c": 11.085}, "sites": [["Mg", "1a", 0, 0, 0], ["Mg", "1b", 0, 0, 0.5], ["Mg", "2d", "1/3", "2/3", 0.158], ["Hf", "2d", "1/3", "2/3", 0.6689], ["Pt", "2c", 0, 0, 0.2514], ["Pt", "2d", "1/3", "2/3", 0.4117], ["Pt", "2d", "1/3", "2/3", 0.9122]], "relaxed_in": "r²SCAN", "starting_structure": "a calculated one from the Alexandria database"}, "values": {"unscreened_plasma_energy_of_free_electrons_eV": 5.84, "least_unscreened_plasma_energy_over_polarisations_eV": 5.73, "polarisation_of_plasmon_and_onset": "none, as they are those of the mean ε", "lowest_plasmon_eV": 13.45, "interband_onset_eV": null, "reflectance_percent": {"450 nm": 40, "550 nm": 62, "633 nm": 73, "650 nm": 74}, "permittivity_at_633_nm": {"ε1": -11, "ε2": 8.0}, "interband_ε2": {"0.5 eV": 121, "0.75 eV": 53, "1 eV": 25, "1.25 eV": 13, "1.5 eV": 8.9, "2 eV": 7.3, "3 eV": 6.6, "5 eV": 8.2}, "plasmonic_quality_−ε1/ε2_at_633_nm": 1.4, "colour_CIELAB": {"L*": 83, "a*": 3, "b*": 22, "C*": 22}, "sunlight_absorbed_by_an_opaque_piece_percent": 27, "daylight_through_a_10_nm_film_percent": 48, "width_of_hyperbolic_range_eV": 0.0, "absorption_of_a_small_sphere_in_water_um2_per_um3": {"400 to 700 nm": 32, "700 to 1350 nm": 2.8}, "mean_interband_ε2_from_800_to_2500_nm": 36}, "ground_state": {"method": "r²SCAN", "program": "dft", "energy_above_hull_meV_per_atom": 24, "magnetic_order": "none"}, "notes_on_the_results": {"notes": ["The free electrons' plasma energy is 5.84 eV (5.9 across c and 5.7 along c). The mean ε₁ first rises through zero at 2.98 eV, but with an ε₂ of 6.7 that is too damped to count as a plasmon. The lowest zero that is sharp, or has little loss, is the plasmon at 13.45 eV.", "Up to 8 eV, the mean ε₂ of the transitions between bands has a local peak of 8.3 at 4.8 eV. It is already over 1 at 0.3 eV, the lowest energy that is looked at, so no onset is given. A clear window, in which it stays under 1 just above the plasmon, is looked for only where the plasmon lies under 5 eV.", "At 633 nm, depending on the polarisation, it reflects 74% across c and 71% along c, a contrast of 3 points.", "Between 0.5 and 5 eV, a small sphere of it in water absorbs with its most prominent peak at 2.48 eV, where its cross-section for each volume is 43 μm² per μm³ and ε is −3.3 + 5.9i. By 5 eV that cross-section has risen further, to 52. The sphere's plasmon needs ε₁ near −3.5 and a small ε₂.", "From 5.37 eV to 5.70 eV, ε₁ is negative for one polarisation and positive for another, and that is the widest of several such stretches. But to count as hyperbolic it has to be larger in size than ε₂ in both, and no such range is 0.05 eV wide. Within that stretch it comes nearest at 5.60 eV, where ε is 0.44 + 8.0i across c and −0.41 + 7.6i along c."]}, "run_times": {"this_property": ["r²SCAN single point with independent-particle optics (12 atoms, 400 k-points, 202 bands, k·p interpolation between the k-points): 2.9 min on 4 vCPUs (AMD EPYC)."]}}